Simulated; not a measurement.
{"formula": "Ba3Ir(CN)3", "space_group": "P6_3/m", "property": "self-trapping of a carrier as a small polaron", "of": {"carrier": "electron"}, "method": {"name": "r²SCAN supercell at one k-point, searched from several distortions in PBEsol, with the carrier's self-interaction avoided by taking its energy from an orbital of the distorted, neutral cell and its forces from a run with a twentieth of it, and corrected for the cell's size", "program": "VASP 6.6.1, with our DFT code for the permittivities, and pydefect 0.10.1 for the correction", "known_error": "In 34 cases in oxides and halides, of which only three were free holes, it agreed with measurement on whether a carrier traps itself."}, "notes": ["The values leave out spin–orbit coupling."], "caution": "Some of these results are doubtful; see the notes after them.", "values": {"trapping_energy_eV": null}, "structure": {"cell": {"a": 9.267, "c": 5.793}, "sites": [["Ba", "6h", 0.3757, 0.0715, 0.25], ["Ir", "2c", "1/3", "2/3", 0.25], ["C", "6h", 0.1477, 0.6994, 0.25], ["N", "6h", 0.0303, 0.7262, 0.25]], "relaxed_in": "r²SCAN", "starting_structure": "a calculated one from the Materials Project"}, "ground_state": {"method": "r²SCAN", "program": "our DFT code", "energy_above_hull_meV_per_atom": 0, "magnetic_order": "none"}, "notes_on_the_results": {"notes": ["The supercell has 60 atoms, and its images lie 10.9 Å apart. In that cell, at one mean-value k-point, away from Γ, VASP relaxed three starting distortions with PBEsol, in which none gave a state that counts as trapped, and then the likeliest of them with r²SCAN. In r²SCAN, at that k-point, the undistorted cell's lowest empty orbital is 34% on Ba, 30% on C, 26% on N and 10% on Ir, counting only what lies within spheres about the atoms, which would miss much of it if it is s-like. The electron's level is the energy of the lowest empty orbital of the distorted, neutral cell.", "Self-trapping energy: not settled, since from one starting structure its level reached the other band edge, which a semilocal gap puts too near, and the method can't follow it there.", "No starting structure that finished left the electron localised.", "The remaining notes are on the crystal's structure and ground state.", "At its size, the gap in r²SCAN is typically 20 to 40% too narrow, by our tests, and can be under half the real one."]}, "run_times": {"this_property": ["Our DFT code, r²SCAN single point (20 atoms, 36 k-points): 18 s on 4 vCPUs (AMD EPYC).", "Our DFT code, r²SCAN DFPT Γ-point phonons, permittivity and Born charges with their ground state (20 atoms, 96 k-points, further k-points of its own for the field's response): 99 s on 16 vCPUs (AMD EPYC).", "pydefect, finite-size charge corrections: 3 s on 4 vCPUs (AMD EPYC)."]}}